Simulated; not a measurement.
{"formula": "HgAsP", "space_group": "P1", "property": "spin–orbit splittings at the band edges", "method": {"name": "r²SCAN with spin–orbit coupling", "program": "dft", "known_error": "In our tests on 11 semiconductors with no atom heavier than tellurium, r²SCAN's split-off energies were typically 5% under the measured ones (in Carrier and Wei, arXiv:cond-mat/0403409), while its gaps are usually too narrow, and its spin splittings have had only one test against measurement (Sakano et al., arXiv:1205.3005)."}, "notes": ["The bands, and so the gap, were made self-consistent with spin–orbit coupling, with no atom moved.", "Coordinates of k are in the reciprocal axes of the conventional cell."], "caution": "The crystal's structure or ground state is in some doubt; see the notes after the results.", "structure": {"cell": {"a": 4.883, "b": 5.065, "c": 6.478, "alpha": 73.37, "beta": 75.66, "gamma": 72.63}, "sites": [["Hg", "1a", 0, 0, 0], ["Hg", "1a", 0.4805, 0.4806, 0.0068], ["As", "1a", 0.6725, 0.7493, 0.3353], ["As", "1a", 0.6965, 0.9889, 0.6137], ["P", "1a", 0.0011, 0.3004, 0.4091], ["P", "1a", 0.2326, 0.3051, 0.6615]], "relaxed_in": "r²SCAN", "starting_structure": "a calculated one from the Alexandria database"}, "values": {"r²SCAN_gap_without_the_coupling_eV": 0.34, "r²SCAN_gap_with_the_coupling_eV": 0.26, "valence_top_at": "near k = (0.42, 0.43, 0.24)", "conduction_bottom_at": "near k = (0.42, 0.43, 0.5)", "valence_spin_splitting_meV": 110, "conduction_spin_splitting_meV": 39, "conduction_spin_splitting_coefficient_α_eV_Å": 0.27}, "ground_state": {"method": "r²SCAN", "program": "dft", "energy_above_hull_meV_per_atom": 83, "magnetic_order": "none"}, "notes_on_the_results": {"notes": ["Without the coupling, neither edge is a threefold level that lies clear of the other bands, so no split-off energy is given.", "Spins at the valence edge: the band's two branches lie 106 meV apart, with their spins along [3 3 1]. The edge is a valley away from the k-points at which time reversal makes them meet, so it has no linear coefficient. Of such points the band comes nearest to the edge at Γ, 132 meV lower, near which its branches part by 2αk, with α of 0.43 eV Å roughly along [3 1 1], 0.18 roughly along [1 1 −2], and 0.05 at right angles to both.", "Spins at the conduction edge: the band's two branches lie 39 meV apart. The edge lies 0.131 Å⁻¹ from the zone-boundary point k = (0.5, 0.5, 0.5), where time reversal makes them meet, and 5.7 meV lower than the band there. Near that point they part by 2αk, with a linear coefficient α of 0.27 eV Å roughly along [3 −2 −3], 0.13 roughly along [3 1 1], and 0.06 at right angles to both. The edge's offset is partly in a direction with less splitting, and parts the levels only as 0.058 Å⁻¹ would at the largest α. The spins mix Rashba's pattern with a radial one. Their component along any one axis makes up at most 80% of their squared length, with each direction of k weighted by its splitting squared. Rashba's pattern makes up 33% of the spins' squared length, with the same weights.", "The remaining notes are on the crystal's structure and ground state.", "In r²SCAN, a gap as narrow as this crystal's is often half the real one, or less."]}, "run_times": {"this_property": ["r²SCAN+SOC single point with band energies (6 atoms, 120 k-points, with a search for the band edges over many further k-points): 26 s on 16 vCPUs (AMD EPYC)."]}}